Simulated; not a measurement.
{"formula": "Sr5Ca2", "space_group": "C2/c", "property": "magnetic moments under pressure", "method": {"name": "r²SCAN, from cells of slightly less and more volume with the shape and atoms relaxed, at 0 K", "program": "dft", "known_error": "In our tests of r²SCAN on three strongly magnetic metals, the net moment's fall with pressure was within 12% of the measured one in two of them, but three times too small in YFe₂, and in 29 crystals whose d ln m/d ln V was 1 or more, another meta-GGA found no magnetic order in half, and typically differed by a factor of two in the rest."}, "caution": "The crystal's structure or ground state is in some doubt; see the notes after the results.", "values": {"log_moment_slope_with_log_volume": -0.71, "hydrostatic_bulk_modulus_GPa": 13.3}, "structure": {"cell": {"a": 18.646, "b": 7.298, "c": 10.847, "beta": 93.87}, "sites": [["Sr", "4e", 0, 0.1733, 0.25], ["Sr", "8f", 0.1384, 0.1701, 0.9629], ["Sr", "8f", 0.215, 0.3368, 0.3229], ["Ca", "8f", 0.0697, 0.3343, 0.6079]], "relaxed_in": "r²SCAN", "starting_structure": "a calculated one from the Alexandria database"}, "ground_state": {"method": "r²SCAN", "program": "dft", "energy_above_hull_meV_per_atom": 9, "magnetic_order": "antiferromagnetic"}, "notes_on_the_results": {"notes": ["With 2% less and more volume (steps of 0.02 in ln V), and the shape and atoms relaxed, in the same magnetic order, the pressure changes by +0.27 and −0.26 GPa, which is a bulk modulus of 13.3 GPa. Each 1% of volume changes a by 0.35%, b by 0.31% and c by 0.34%, and the angles too.", "The integral of the spin density's size, which is 0.60 μB per atom, changes by +1.40% when squeezed and by −1.44% when stretched, so d ln m/d ln V is −0.71.", "The remaining notes are on the crystal's structure and ground state.", "Only some starts reach its moments, and DFT often gives such a metal moments that the real one lacks, so this one's may not be real."]}, "run_times": {"this_property": ["r²SCAN relaxation in a fixed cell, 9 runs (14 atoms, 162 k-points, spin-polarised): from 4.4 min to 18 min (both of those: 3 steps) on 16 vCPUs, summing to 1.7 h."]}}